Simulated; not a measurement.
{"step": "CH2CC* → CHCC* + H*", "face": "Ru(0001)", "about": "Part of a network of reactions for the thermal atomic layer deposition of Ru on itself. The slab was cut from the crystal at rev-vdW-DF2's lattice (a = 2.711, c = 4.276 Å), and is 6.4 Å thick, with its lowest 50% of atoms held. In rev-vdW-DF2's tests of this slab with Cl, CO and an adatom, a finer k-mesh than the energies' moved an energy of adsorption by up to 0.01 eV (0.5%), a wider cell (where the site was the same) by 0.01 eV (0.6%), and more held layers by 0.07 eV (3.3%), where the percentages are of those energies' mean size.", "method": "Plane-wave PAW DFT in our DFT code. rev-vdW-DF2 made the structures and vibrations, from starts that learned potentials proposed, and r²SCAN+rVV10, optB88-vdW and RPBE are single points on those structures. optB88-vdW is close kin to rev-vdW-DF2, so their agreement shows little, and RPBE has no dispersion, so it binds large fragments too weakly. A star marks what is adsorbed. Each fragment is alone in its cell on a clean face, where a film that grows is crowded and rough. Energies are electronic, with no zero-point energy unless they say so. The slab is Ru64, with its lowest 32 atoms held, in a cell of 1.02 nm² by 22.5 Å, with a dipole correction. Its k-mesh is 2×2 shifted for structures and 3×3 shifted for energies, which are extrapolated from a Gaussian smearing of 0.2 eV. Each energy had a search for lower electronic states. rev-vdW-DF2's also tested for a magnet, and the other methods have spin only where it found one. Wavenumbers are with the slab held still, so by the reduced mass the stretch of a bond to one of its atoms is too low, by up to about half where that atom is much the lighter. Reactants and products are each at their lowest found, and apart, from runs that aren't among those timed here. Atoms count as bonded within 1.22 times the sum of their covalent radii plus 0.1 Å, and hollows of different stacking aren't told apart.", "search": "The learned potential PET-MAD began 18 scans and 40 guesses with the bonds half made, and refined the lowest, which it also tried at 24 other places. Another learned potential climbed from 32 copies of the lowest tops. DFT tried 2 of the lowest paths, and a lower one may exist. Moves between sites and conformers are taken to be faster than the step. One calculator jumped between all these structures, which is the likely cause of any warning on its trajectory's energy.", "known_errors": ["Against 15 barriers of small molecules on Ru, Rh, Ir and NiAl, derived from measurements (three are those of functionals that match molecular beams, one of them RPBE), the mean absolute error was 0.41 eV (46% of the mean size) in rev-vdW-DF2, 0.50 (55%) in r²SCAN+rVV10, 0.35 (39%) in optB88-vdW and 0.16 (18%) in RPBE. On average rev-vdW-DF2 put the 7 from the gas 0.56 eV (77%) too low, the 5 splittings on the surface 0.29 eV (31%) too low and the 3 recombinations 0.28 eV (22%) too high. In rev-vdW-DF2, 29 differences between them of over 0.2 eV (0.87 on average) were 58% off, and 86% had the right sign. So rev-vdW-DF2 missed our pass mark (0.2 eV and 25%, with differences under 50% off and 85% right in sign). RPBE met it. Trends between faces are barely tested. No measured case had a halogen, a precursor or a large ligand, or was on Mo or a silicide.", "A random 162 steps were searched again on PET-MAD alone, about three times as hard and from another seed. In rev-vdW-DF2 its top was over 0.1 eV lower (about 14% of a typical barrier) in 24, and that much higher in 11. Only 10 of the lower ones were converged saddles that lead to the products, and those were at most 0.5 eV lower.", "As a test of the program alone, VASP made r²SCAN+rVV10 single points on the same structures for 1099 steps of smaller fragments without spin. Its barriers differed from our DFT code's by a mean 0.004 eV (0.6% of their mean size), and by at most 0.03."], "outcome": "The top is a saddle that was converged on DFT's forces, with a negative curvature along its mode. DFT relaxations from its two sides gave the structures before and after it. Those could stop at 0.05 eV/Å, so either may be a shelf and no true minimum.", "top_above_the_reactants_eV": {"rev-vdW-DF2": 0.69, "r²SCAN+rVV10": 0.67, "optB88-vdW": 0.77, "RPBE": 0.8, "range": "0.13 eV, 18% of their mean size (0.10 eV without RPBE)"}, "reaction_energy_eV": {"rev-vdW-DF2": -0.01, "r²SCAN+rVV10": -0.09, "optB88-vdW": 0.07, "RPBE": 0.12, "range": "0.21 eV, of values near zero (0.16 eV without RPBE)", "signs": "differ"}, "rates": {"about": "By transition-state theory, at kT/h over the highest in free energy of the top and the two sides, with no tunnelling, diffusion or count of equivalent paths. Where two fragments meet, a constant is per site, and is to be multiplied by both coverages. The adsorbate's atoms vibrate harmonically on a rigid slab, with imaginary modes and those under 50 cm⁻¹ raised to that, which understates the entropy of what is loosely bound.", "°C": [200, 300, 400], "forward": {"rev-vdW-DF2_zero_point_change_to_the_top_eV": -0.13, "rev-vdW-DF2_prefactor_over_the_top_at_300_°C_per_s": "5.3e+12", "log10_rate_constant_per_s": {"rev-vdW-DF2": [6.7, 7.8, 8.6], "r²SCAN+rVV10": [7.0, 8.0, 8.8], "optB88-vdW": [5.9, 7.1, 8.0], "RPBE": [5.5, 6.8, 7.8], "range": [1.5, 1.2, 1.0], "range_without_RPBE": [1.1, 0.9, 0.8]}}, "backward": {"rev-vdW-DF2_zero_point_change_to_the_top_eV": 0.0, "rev-vdW-DF2_prefactor_over_the_top_at_300_°C_per_s": "9.0e+12", "log10_rate_constant_per_s": {"rev-vdW-DF2": [5.4, 6.8, 7.7], "r²SCAN+rVV10": [4.9, 6.3, 7.3], "optB88-vdW": [5.5, 6.8, 7.8], "RPBE": [5.7, 7.0, 7.9], "range": [0.8, 0.7, 0.6], "range_without_RPBE": [0.6, 0.5, 0.5]}}}, "in_rev-vdW-DF2": {"apart": {"CH2CC*": "C to 3 Ru (×2); C to 1 Ru", "CHCC*": "C to 3 Ru; C to 2 Ru (×2)", "H*": "H to 3 Ru"}, "along_the_path": {"before": {"eV_against_the_top_on_the_structures_mesh": -0.72, "parting_C3–H5_Å": 1.09, "bonded": "C to 3 Ru (×2); C to 1 Ru"}, "top": {"eV_against_the_top_on_the_structures_mesh": 0.0, "parting_C3–H5_Å": 1.55, "bonded": "C to 3 Ru; C to 2 Ru (×2); H to 1 Ru"}, "after": {"eV_against_the_top_on_the_structures_mesh": -0.63, "parting_C3–H5_Å": 2.9, "bonded": "C to 3 Ru; C to 2 Ru (×2); H to 3 Ru"}}, "at_the_top": {"bonds_to_the_slab_Å": {"C1–Ru(s)": [1.93, 2.19, 2.24], "C2–Ru(s)": [2.19, 2.19], "C3–Ru(s)": [2.08, 2.31], "H5–Ru(s)": [1.68]}, "own_bonds_Å": {"C1–C2": 1.34, "C2–C3": 1.4, "C3–H4": 1.09}, "bader_charge_e": -0.81, "bader_charges_e": {"C1": -0.37, "C2": -0.32, "C3": -0.19, "H4": 0.1, "H5": -0.02}, "work_function_eV": {"clean": 5.3, "with_it": 4.97}, "d_band_centre_of_the_bonded_atoms_when_clean_eV": -1.46, "largest_move_of_a_slab_atom_Å": 0.14, "wavenumbers_cm-1": "868i 208 242 262 285 430 487 512 596 812 1003 1095 1571 1791 3045", "structure_Å": "C1 0.00 0.00 1.40; C2 1.14 0.62 1.75; C3 2.54 0.59 1.80; H4 3.11 0.16 2.63; H5 3.15 2.01 1.76; Ru(s) -1.20 -0.74 0.07; Ru(s) 1.68 -0.71 0.10; Ru(s) 0.25 1.73 0.08; Ru(s) 3.00 1.72 0.12"}}, "run_times": ["a search for a fragment's poses with the learned potential PET-MAD (69 atoms): 157 s on 16 vCPUs (AMD EPYC).", "a search for a step's saddles with the learned potential PET-MAD (69 atoms): 267 s on 16 vCPUs (AMD EPYC).", "rev-vdW-DF2 search for a saddle and its ends in our DFT code, with the learned potential PET-MAD choosing the steps (69 atoms): 378 s on 16 vCPUs (AMD EPYC).", "rev-vdW-DF2 relaxation of a slab in our DFT code (64 atoms): 29 s on 16 vCPUs (AMD EPYC).", "rev-vdW-DF2 single point on a slab in our DFT code, with a search for lower electronic states, 3 runs (64 to 69 atoms): 16 to 310 s each on 16 vCPUs (AMD EPYC).", "r²SCAN+rVV10 single point on a slab in our DFT code, with a search for lower electronic states, 2 runs (64 to 69 atoms): 130 to 170 s each on 16 vCPUs (AMD EPYC).", "optB88-vdW single point on a slab in our DFT code, with a search for lower electronic states, 2 runs (64 to 69 atoms): 32 to 39 s each on 16 vCPUs (AMD EPYC).", "RPBE single point on a slab in our DFT code, with a search for lower electronic states, 2 runs (64 to 69 atoms): 24 to 29 s each on 16 vCPUs (AMD EPYC).", "searches for saddles and their ends with a learned potential, and not DFT (69 atoms): 12 s on one shared H100.", "rev-vdW-DF2 force constants of an adsorbate by finite differences in our DFT code (69 atoms): 359 s on 16 vCPUs (AMD EPYC)."]}